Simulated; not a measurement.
{"material": "monolayer PtSe₂ on Co(10-10)", "family": "contacts to monolayer semiconductors", "design": {"channel": "PtSe2", "contact": "Co", "face": "(10-10)"}, "system": "monolayer PtSe₂ on Co(10-10)", "channel": "PtSe₂", "contact": "Co", "contact_structure": "hcp", "contact_face": "(10-10)", "method": "One unstrained sheet on a slab of the contact, relaxed in r²SCAN+rVV10 by our DFT code, with 0.1 eV of Gaussian smearing, from a structure that the learned potential PET-MAD had chosen and relaxed. The free sheet's HSE06 band edges, with spin–orbit shifts from r²SCAN in VASP, are placed by the electrostatic potential at the sheet's innermost atoms. The values are the cells' weighted mean.", "check_against_measurements": {"summary": "Against published spectra of 18 monolayers on clean conductors (such as those of Bruix et al.), hole barriers were 0.20 eV off (root mean square, and 0.64 at worst), and the change from one channel to another 0.13 eV off, while three monolayer transistors' electron barriers (Xing et al. and Liu et al.) were 0.16 to 0.63 eV under the calculated ones. The change from one contact to another is much less sure: in those spectra it was 0.23 eV off, no better than predicting no change (0.20), and in devices, mostly of thicker flakes that were calculated as one sheet, it was 0.34 eV off against 0.42, a gain that rests on one laboratory's series, with only 5 of 14 large calculated changes measured at half their size or more. One more measured contact gave no result, as its relaxation didn't settle. A later comparison, with one spectrum each of MoSSe, WSSe, PtTe₂, phosphorene, arsenene and PbI₂ (such as that of Sakano et al.), was worse: their hole barriers were 0.38 eV off (0.73 for phosphorene), and a change of channel 0.41 eV, against 0.73 for predicting none. Beyond those, only the dichalcogenides of Mo and W, PtSe₂, InSe and GaSe were compared. The other properties, the metallic compounds and most of the other contacts weren't.", "properties": {"electron barrier": {"bar": "missed, with an error of 0.23 eV in a change of contact in spectra, against 0.20 for predicting no change, though it met the bar in devices and, over all the spectra, for a change of channel", "least_change_taken_as_resolved": "0.45 eV"}, "hole barrier": {"bar": "missed, with an error of 0.23 eV in a change of contact in spectra, against 0.20 for predicting no change, though it met the bar in devices and, over all the spectra, for a change of channel", "least_change_taken_as_resolved": "0.45 eV"}}, "failed": {"a barrier's change between two contacts, against spectra": "an error in a change of 0.23 eV, against a bar of 0.40 and 0.20 for predicting no change, though it beat that against devices"}}, "limits": "This is an ideal, clean and static contact to an undoped sheet, unlike a metal that is evaporated straight onto one. The free sheet's edges are moved rigidly, which leaves out the contact's screening of the gap and the mixing of their states. Barriers read from transistors can be far lower. Only pure Fe, Co and Ni have spin, and no charge density wave is looked for, though a contact's free top layer can relax into one. The sheet can shift one thin slab's work function by up to about 0.3 eV.", "caution": "Some of these results are doubtful; see the notes after them.", "definitions": "The electron barrier is the sheet's conduction edge less the Fermi level, and the hole barrier the Fermi level less its valence edge. The spacing is between the two facing planes of atoms. The work of separation parts the two without letting either relax.", "free_sheet": {"structure": "1T", "lattice_A": [3.684, 3.684], "ionisation_energy_eV": 5.874, "electron_affinity_eV": 4.133}, "values": {"electron_barrier_eV": 1.076, "hole_barrier_eV": 0.665, "work_function_of_slab_underside_eV": 4.797, "vacuum_level_change_on_adding_sheet_eV": 0.157, "rigid_work_of_separation_J_per_m2": 1.554, "spacing_between_outer_planes_A": 1.97}, "cells": [{"contact_thickness": "8 planes", "contact_strains": [0.0437, -0.021], "area_A2": 70.54, "weight": 0.5, "values": {"electron_barrier_eV": 1.072, "hole_barrier_eV": 0.669, "work_function_of_slab_underside_eV": 4.822, "vacuum_level_change_on_adding_sheet_eV": 0.126, "rigid_work_of_separation_J_per_m2": 1.557, "spacing_between_outer_planes_A": 1.968}, "largest_force_eV_per_A": 0.028, "structure_from_learned_potential": {"cell_A": [[0.0, 6.382, 0.0], [-11.053, 0.0, 0.0], [0.0, 0.0, 25.393]], "symbols": ["Pt", "Se", "Se", "Pt", "Se", "Se", "Pt", "Se", "Se", "Pt", "Se", "Se", "Pt", "Se", "Se", "Pt", "Se", "Se", "Co", "Co", "Co", "Co", "Co", "Co", "Co", "Co", "Co", "Co", "Co", "Co", "Co", "Co", "Co", "Co", "Co", "Co", "Co", "Co", "Co", "Co", "Co", "Co", "Co", "Co", "Co", "Co", "Co", "Co", "Co", "Co", "Co", "Co", "Co", "Co", "Co", "Co", "Co", "Co", "Co", "Co", "Co", "Co", "Co", "Co", "Co", "Co", "Co", "Co", "Co", "Co", "Co", "Co", "Co", "Co"], "positions_A": [[-8.966, 0.819, 16.939], [-8.976, 2.927, 18.29], [-7.157, 1.901, 15.619], [-10.787, 3.964, 16.839], [-10.914, 6.136, 18.122], [-8.922, 5.061, 15.692], [-5.26, 0.865, 16.973], [-5.192, 2.99, 18.295], [-3.478, 1.874, 15.293], [-7.1, 4.024, 17.022], [-7.126, 6.174, 18.393], [-5.322, 5.156, 15.679], [-1.576, 0.782, 16.582], [-1.611, 2.855, 18.012], [0.36, 1.858, 15.316], [-3.434, 3.996, 16.744], [-3.304, 6.134, 18.066], [-1.517, 4.98, 15.141], [0.026, 0.016, 13.63], [-1.572, 1.811, 13.678], [-3.144, 3.666, 13.708], [-6.34, 0.925, 13.618], [-4.804, 5.434, 13.562], [-7.842, 2.77, 13.586], [-9.382, 4.636, 13.577], [-0.747, 4.14, 13.07], [-2.384, 5.906, 13.068], [-3.966, 1.358, 13.111], [-7.094, 5.031, 13.034], [-5.52, 3.194, 13.033], [-8.665, 0.476, 13.024], [-10.23, 2.307, 13.115], [-10.264, 5.47, 11.611], [-0.79, 0.912, 11.611], [-2.369, 2.735, 11.611], [-5.527, 0.0, 11.611], [-3.948, 4.558, 11.611], [-7.106, 1.823, 11.611], [-8.685, 3.647, 11.611], [0.0, 3.191, 11.012], [-1.579, 5.014, 11.012], [-3.158, 0.456, 11.012], [-6.316, 4.102, 11.012], [-4.737, 2.279, 11.012], [-7.895, 5.926, 11.012], [-9.474, 1.368, 11.012], [-9.474, 4.558, 9.552], [0.0, 0.0, 9.552], [-1.579, 1.823, 9.552], [-4.737, 5.47, 9.552], [-3.158, 3.647, 9.552], [-6.316, 0.912, 9.552], [-7.895, 2.735, 9.552], [-10.264, 2.279, 8.961], [-0.79, 4.102, 8.961], [-2.369, 5.926, 8.961], [-5.527, 3.191, 8.961], [-3.948, 1.368, 8.961], [-7.106, 5.014, 8.961], [-8.685, 0.456, 8.961], [-8.685, 3.647, 7.485], [-10.264, 5.47, 7.485], [-0.79, 0.912, 7.485], [-3.948, 4.558, 7.485], [-2.369, 2.735, 7.485], [-5.527, 0.0, 7.485], [-7.106, 1.823, 7.485], [-9.474, 1.368, 7.0], [0.0, 3.191, 7.0], [-1.579, 5.014, 7.0], [-4.737, 2.279, 7.0], [-3.158, 0.456, 7.0], [-6.316, 4.102, 7.0], [-7.895, 5.926, 7.0]]}, "structure_after_dft": {"cell_A": [[0.0, 6.382, 0.0], [-11.053, 0.0, 0.0], [0.0, 0.0, 25.393]], "symbols": ["Pt", "Se", "Se", "Pt", "Se", "Se", "Pt", "Se", "Se", "Pt", "Se", "Se", "Pt", "Se", "Se", "Pt", "Se", "Se", "Co", "Co", "Co", "Co", "Co", "Co", "Co", "Co", "Co", "Co", "Co", "Co", "Co", "Co", "Co", "Co", "Co", "Co", "Co", "Co", "Co", "Co", "Co", "Co", "Co", "Co", "Co", "Co", "Co", "Co", "Co", "Co", "Co", "Co", "Co", "Co", "Co", "Co", "Co", "Co", "Co", "Co", "Co", "Co", "Co", "Co", "Co", "Co", "Co", "Co", "Co", "Co", "Co", "Co", "Co", "Co"], "positions_A": [[-8.999, 0.783, 17.169], [-9.01, 2.901, 18.503], [-7.181, 1.862, 15.846], [-10.809, 3.942, 17.074], [-10.936, 6.101, 18.359], [-8.934, 5.032, 15.891], [-5.284, 0.8, 17.179], [-5.214, 2.915, 18.494], [-3.485, 1.854, 15.547], [-7.115, 3.975, 17.232], [-7.157, 6.116, 18.562], [-5.313, 5.084, 15.88], [-1.609, 0.776, 16.909], [-1.612, 2.861, 18.296], [0.311, 1.832, 15.573], [-3.439, 3.977, 17.035], [-3.349, 6.115, 18.343], [-1.499, 4.988, 15.449], [-0.031, -0.05, 13.717], [-1.578, 1.814, 13.749], [-3.099, 3.716, 13.841], [-6.352, 0.904, 13.718], [-4.78, 5.462, 13.677], [-7.886, 2.733, 13.705], [-9.436, 4.567, 13.698], [-0.798, 4.09, 13.054], [-2.414, 5.924, 13.037], [-3.951, 1.386, 13.123], [-7.115, 5.013, 13.039], [-5.519, 3.204, 13.029], [-8.702, 0.432, 13.014], [-10.27, 2.252, 13.116], [-10.264, 5.47, 11.66], [-0.79, 0.912, 11.66], [-2.369, 2.735, 11.66], [-5.527, 0.0, 11.66], [-3.948, 4.558, 11.66], [-7.106, 1.823, 11.66], [-8.685, 3.647, 11.66], [0.0, 3.191, 10.948], [-1.579, 5.014, 10.948], [-3.158, 0.456, 10.948], [-6.316, 4.102, 10.948], [-4.737, 2.279, 10.948], [-7.895, 5.926, 10.948], [-9.474, 1.368, 10.948], [-9.474, 4.558, 9.516], [0.0, 0.0, 9.516], [-1.579, 1.823, 9.516], [-4.737, 5.47, 9.516], [-3.158, 3.647, 9.516], [-6.316, 0.912, 9.516], [-7.895, 2.735, 9.516], [-10.264, 2.279, 8.799], [-0.79, 4.102, 8.799], [-2.369, 5.926, 8.799], [-5.527, 3.191, 8.799], [-3.948, 1.368, 8.799], [-7.106, 5.014, 8.799], [-8.685, 0.456, 8.799], [-8.685, 3.647, 7.376], [-10.264, 5.47, 7.376], [-0.79, 0.912, 7.376], [-3.948, 4.558, 7.376], [-2.369, 2.735, 7.376], [-5.527, 0.0, 7.376], [-7.106, 1.823, 7.376], [-9.474, 1.368, 6.764], [0.0, 3.191, 6.764], [-1.579, 5.014, 6.764], [-4.737, 2.279, 6.764], [-3.158, 0.456, 6.764], [-6.316, 4.102, 6.764], [-7.895, 5.926, 6.764]]}}, {"contact_thickness": "10 planes", "contact_strains": [0.0437, -0.021], "area_A2": 70.54, "weight": 0.5, "values": {"electron_barrier_eV": 1.08, "hole_barrier_eV": 0.661, "work_function_of_slab_underside_eV": 4.771, "vacuum_level_change_on_adding_sheet_eV": 0.188, "rigid_work_of_separation_J_per_m2": 1.551, "spacing_between_outer_planes_A": 1.971}, "largest_force_eV_per_A": 0.02, "structure_from_learned_potential": {"cell_A": [[0.0, 6.382, 0.0], [-11.053, 0.0, 0.0], [0.0, 0.0, 27.47]], "symbols": ["Pt", "Se", "Se", "Pt", "Se", "Se", "Pt", "Se", "Se", "Pt", "Se", "Se", "Pt", "Se", "Se", "Pt", "Se", "Se", "Co", "Co", "Co", "Co", "Co", "Co", "Co", "Co", "Co", "Co", "Co", "Co", "Co", "Co", "Co", "Co", "Co", "Co", "Co", "Co", "Co", "Co", "Co", "Co", "Co", "Co", "Co", "Co", "Co", "Co", "Co", "Co", "Co", "Co", "Co", "Co", "Co", "Co", "Co", "Co", "Co", "Co", "Co", "Co", "Co", "Co", "Co", "Co", "Co", "Co", "Co", "Co", "Co", "Co", "Co", "Co", "Co", "Co", "Co", "Co", "Co", "Co", "Co", "Co", "Co", "Co", "Co", "Co", "Co", "Co"], "positions_A": [[-12.13, 4.46, 19.013], [-12.143, 6.568, 20.363], [-10.319, 5.542, 17.697], [-13.95, 7.603, 18.907], [-14.08, 9.775, 20.19], [-12.082, 8.703, 17.767], [-8.423, 4.504, 19.049], [-8.355, 6.629, 20.372], [-6.645, 5.514, 17.362], [-10.263, 7.665, 19.099], [-10.29, 9.815, 20.47], [-8.485, 8.795, 17.756], [-4.74, 4.42, 18.646], [-4.772, 6.491, 20.079], [-2.801, 5.499, 17.382], [-6.597, 7.634, 18.818], [-6.465, 9.774, 20.137], [-4.678, 8.618, 17.207], [0.047, 0.028, 15.663], [-1.49, 1.896, 15.653], [-3.139, 3.655, 15.706], [-6.304, 0.928, 15.785], [-4.736, 5.451, 15.754], [-7.971, 2.691, 15.639], [-9.503, 4.566, 15.694], [-0.773, 4.117, 15.085], [-2.341, 5.946, 15.176], [-3.909, 1.401, 15.128], [-7.127, 5.002, 15.172], [-5.546, 3.166, 15.126], [-8.683, 0.455, 15.093], [-10.257, 2.291, 15.094], [-10.264, 5.47, 13.698], [-0.79, 0.912, 13.698], [-2.369, 2.735, 13.698], [-5.527, 0.0, 13.698], [-3.948, 4.558, 13.698], [-7.106, 1.823, 13.698], [-8.685, 3.647, 13.698], [0.0, 3.191, 13.075], [-1.579, 5.014, 13.075], [-3.158, 0.456, 13.075], [-6.316, 4.102, 13.075], [-4.737, 2.279, 13.075], [-7.895, 5.926, 13.075], [-9.474, 1.368, 13.075], [-9.474, 4.558, 11.627], [0.0, 0.0, 11.627], [-1.579, 1.823, 11.627], [-4.737, 5.47, 11.627], [-3.158, 3.647, 11.627], [-6.316, 0.912, 11.627], [-7.895, 2.735, 11.627], [-10.264, 2.279, 11.007], [-0.79, 4.102, 11.007], [-2.369, 5.926, 11.007], [-5.527, 3.191, 11.007], [-3.948, 1.368, 11.007], [-7.106, 5.014, 11.007], [-8.685, 0.456, 11.007], [-8.685, 3.647, 9.564], [-10.264, 5.47, 9.564], [-0.79, 0.912, 9.564], [-3.948, 4.558, 9.564], [-2.369, 2.735, 9.564], [-5.527, 0.0, 9.564], [-7.106, 1.823, 9.564], [-9.474, 1.368, 8.953], [0.0, 3.191, 8.953], [-1.579, 5.014, 8.953], [-4.737, 2.279, 8.953], [-3.158, 0.456, 8.953], [-6.316, 4.102, 8.953], [-7.895, 5.926, 8.953], [-7.895, 2.735, 7.496], [-9.474, 4.558, 7.496], [0.0, 0.0, 7.496], [-3.158, 3.647, 7.496], [-1.579, 1.823, 7.496], [-4.737, 5.47, 7.496], [-6.316, 0.912, 7.496], [-8.685, 0.456, 7.0], [-10.264, 2.279, 7.0], [-0.79, 4.102, 7.0], [-3.948, 1.368, 7.0], [-2.369, 5.926, 7.0], [-5.527, 3.191, 7.0], [-7.106, 5.014, 7.0]]}, "structure_after_dft": {"cell_A": [[0.0, 6.382, 0.0], [-11.053, 0.0, 0.0], [0.0, 0.0, 27.47]], "symbols": ["Pt", "Se", "Se", "Pt", "Se", "Se", "Pt", "Se", "Se", "Pt", "Se", "Se", "Pt", "Se", "Se", "Pt", "Se", "Se", "Co", "Co", "Co", "Co", "Co", "Co", "Co", "Co", "Co", "Co", "Co", "Co", "Co", "Co", "Co", "Co", "Co", "Co", "Co", "Co", "Co", "Co", "Co", "Co", "Co", "Co", "Co", "Co", "Co", "Co", "Co", "Co", "Co", "Co", "Co", "Co", "Co", "Co", "Co", "Co", "Co", "Co", "Co", "Co", "Co", "Co", "Co", "Co", "Co", "Co", "Co", "Co", "Co", "Co", "Co", "Co", "Co", "Co", "Co", "Co", "Co", "Co", "Co", "Co", "Co", "Co", "Co", "Co", "Co", "Co"], "positions_A": [[-12.162, 4.428, 19.276], [-12.179, 6.548, 20.608], [-10.344, 5.507, 17.955], [-13.974, 7.588, 19.178], [-14.096, 9.748, 20.469], [-12.097, 8.678, 17.997], [-8.447, 4.442, 19.284], [-8.376, 6.558, 20.598], [-6.645, 5.499, 17.656], [-10.279, 7.62, 19.338], [-10.317, 9.759, 20.669], [-8.476, 8.726, 17.984], [-4.773, 4.42, 19.021], [-4.774, 6.506, 20.404], [-2.856, 5.474, 17.679], [-6.602, 7.62, 19.141], [-6.515, 9.754, 20.451], [-4.661, 8.635, 17.56], [0.011, 0.002, 15.812], [-1.538, 1.836, 15.802], [-3.192, 3.594, 15.824], [-6.253, 0.981, 15.938], [-4.732, 5.464, 15.857], [-7.945, 2.721, 15.784], [-9.511, 4.552, 15.824], [-0.81, 4.079, 15.118], [-2.373, 5.899, 15.219], [-3.953, 1.356, 15.156], [-7.113, 5.03, 15.229], [-5.579, 3.19, 15.142], [-8.675, 0.47, 15.134], [-10.274, 2.277, 15.14], [-10.264, 5.47, 13.766], [-0.79, 0.912, 13.766], [-2.369, 2.735, 13.766], [-5.527, 0.0, 13.766], [-3.948, 4.558, 13.766], [-7.106, 1.823, 13.766], [-8.685, 3.647, 13.766], [0.0, 3.191, 13.041], [-1.579, 5.014, 13.041], [-3.158, 0.456, 13.041], [-6.316, 4.102, 13.041], [-4.737, 2.279, 13.041], [-7.895, 5.926, 13.041], [-9.474, 1.368, 13.041], [-9.474, 4.558, 11.629], [0.0, 0.0, 11.629], [-1.579, 1.823, 11.629], [-4.737, 5.47, 11.629], [-3.158, 3.647, 11.629], [-6.316, 0.912, 11.629], [-7.895, 2.735, 11.629], [-10.264, 2.279, 10.905], [-0.79, 4.102, 10.905], [-2.369, 5.926, 10.905], [-5.527, 3.191, 10.905], [-3.948, 1.368, 10.905], [-7.106, 5.014, 10.905], [-8.685, 0.456, 10.905], [-8.685, 3.647, 9.49], [-10.264, 5.47, 9.49], [-0.79, 0.912, 9.49], [-3.948, 4.558, 9.49], [-2.369, 2.735, 9.49], [-5.527, 0.0, 9.49], [-7.106, 1.823, 9.49], [-9.474, 1.368, 8.764], [0.0, 3.191, 8.764], [-1.579, 5.014, 8.764], [-4.737, 2.279, 8.764], [-3.158, 0.456, 8.764], [-6.316, 4.102, 8.764], [-7.895, 5.926, 8.764], [-7.895, 2.735, 7.353], [-9.474, 4.558, 7.353], [0.0, 0.0, 7.353], [-3.158, 3.647, 7.353], [-1.579, 1.823, 7.353], [-4.737, 5.47, 7.353], [-6.316, 0.912, 7.353], [-8.685, 0.456, 6.732], [-10.264, 2.279, 6.732], [-0.79, 4.102, 6.732], [-3.948, 1.368, 6.732], [-2.369, 5.926, 6.732], [-5.527, 3.191, 6.732], [-7.106, 5.014, 6.732]]}}], "notes_on_the_results": {"notes": ["the sheet is chemically bound, by over 1 J/m², so mixed states may lie in its gap, and the barriers only say where the free sheet's edges would lie"]}, "run_times": ["starting structure from the learned potential PET-MAD, 2 runs (74 to 88 atoms): 66 to 96 s each on 16 vCPUs (AMD EPYC).", "r²SCAN+rVV10 relaxation in our DFT code, 2 runs (74 to 88 atoms): 1,389 to 2,088 s each on 60 vCPUs (AMD EPYC).", "r²SCAN+rVV10 single point in our DFT code, 2 runs (74 to 88 atoms): 1,373 to 2,138 s each on 60 vCPUs (AMD EPYC).", "r²SCAN+rVV10 single points on the whole and its two parts in our DFT code, 2 runs (74 to 88 atoms): 487 to 704 s each on 60 vCPUs (AMD EPYC)."]}